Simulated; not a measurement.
{"formula": "La2MgMnO6", "space_group": "R-3", "property": "orbital make-up of the electronic states", "method": {"name": "r²SCAN+U (U = 1.7 eV on Mn), with Löwdin's projections of the states", "program": "our DFT code", "known_error": "In our tests on eleven compounds of Cr to Ni, VASP's U, which acts on other orbitals than our DFT code's, gave the d states 1 to 9 points more of the valence edge, in one made the lowest empty state another band's, and moved the d states' centre up by up to 0.4 eV and the anion's p down by up to 0.6 in the five where those were compared, while another choice of orbitals often changes a share by 10 to 60% of itself."}, "notes": ["Our DFT code projects the states on free atoms' orbitals, made orthogonal by Löwdin's method, and our own script averages over energy, so counts and shares are approximate.", "A shell's centre is the mean energy of the middle 80% of its filled states, over all its element's atoms, and its marks are the means around their 10% and 90% points. Its count includes its share of the bonds, so a formally empty shell has one too.", "What a shell has below the lowest energy that is counted, as in the 2s bands of N, O and F, is left out, so its count can be short.", "Energies are from the valence-band top, and states are counted down to −12 eV. A shell may have gaps between its marks, so its centre is a mean and needn't be a level. Weight in a distant band can pull a mark far out, and the centre too.", "The U lowers the filled states of the shell that it acts on and raises the empty ones, so these figures depend on its size.", "The shares of the highest filled and the lowest empty state are means over any states that are degenerate with them. Those within 0.3 eV can differ, since a flatter band nearby can outweigh that state.", "The rest of the states lies in shells that aren't named, such as most elements' outer s, or in no orbital, as between the atoms. Most metals' empty p shells aren't projected on, so their neighbours' counts and shares take in part of that weight.", "The d shell of La is wide enough to take in part of the neighbours' states, so its weight in the filled states can be too high.", "The f shell of La is empty in the free atom, so its count is mixed in from other states, and its weight in the filled states depends much on the projection.", "The remaining notes are on the crystal's structure and ground state.", "In our tests on oxides, the gap in r²SCAN with a U missed measured ones by 0.5 eV on average, and was about as often too wide as too narrow.", "r²SCAN+U can choose the wrong magnetic order, or give one to a crystal that really has none."], "structure": {"cell": {"a": 5.517, "c": 13.282}, "sites": [["La", "6c", 0, 0, 0.2505], ["Mg", "3a", 0, 0, 0], ["Mn", "3b", 0, 0, 0.5], ["O", "18f", 0.0138, 0.4483, 0.2479]], "relaxed_in": "r²SCAN+U (U = 1.7 eV on Mn)", "starting_structure": "a calculated one from the Materials Project"}, "values": {"filled_shells": {"La 5d": {"electrons_per_atom": 1.2, "centre_eV": -2.38, "lower_mark_eV": -4.3, "upper_mark_eV": -0.7}, "La 4f": {"electrons_per_atom": 0.2, "centre_eV": -1.51, "lower_mark_eV": -3.7, "upper_mark_eV": -0.4}, "Mn 3d": {"electrons_per_atom": 4.8, "centre_eV": -3.54, "lower_mark_eV": -4.9, "upper_mark_eV": -0.7}, "O 2p": {"electrons_per_atom": 5.0, "centre_eV": -1.96, "lower_mark_eV": -4.2, "upper_mark_eV": -0.4}}, "shares_within_0.3_eV_of_the_valence_band_top_percent": {"O 2p": 90, "Mn 3d": 4, "La 5d": 2, "La 4f": 1, "the rest": 3}, "shares_within_0.3_eV_of_the_conduction_band_bottom_percent": {"Mn 3d": 53, "O 2p": 34, "La 5d": 2, "La 4f": 2, "the rest": 9}, "shares_of_the_highest_filled_state_percent": {"O 2p": 97, "the rest": 2}, "shares_of_the_lowest_empty_state_percent": {"Mn 3d": 55, "O 2p": 29, "La 4f": 2, "La 5d": 1, "the rest": 12}}, "ground_state": {"method": "r²SCAN+U", "program": "our DFT code", "energy_above_hull_meV_per_atom": 0, "magnetic_order": "antiferromagnetic"}, "run_times": {"this_property": ["Our DFT code, r²SCAN+U single point with density of states (20 atoms, 100 k-points, 700-point k-mesh for the density of states, spin-polarised): 1.7 min on 16 vCPUs (AMD EPYC)."]}}